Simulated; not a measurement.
{"formula": "K2AgIrBr6", "space_group": "R-3", "property": "Bader charges", "method": {"name": "r²SCAN+rVV10, with Bader's analysis of the density", "program": "our DFT code", "known_error": "In our tests on over 100 crystals, our DFT code's and VASP's mean charges of an element differed by 0.01 e in the median, and by about 0.3 e at most, in perchlorates, where our DFT code's match a calculation with all the electrons."}, "notes": ["A Bader charge is not an oxidation state: in a salt it's usually smaller, and in an alloy it also counts how the atoms share the space.", "Our own script averages the atoms' charges, and gives any maximum of the density on a bond between two like atoms of a non-metal or metalloid to those atoms.", "The values leave out spin–orbit coupling.", "The remaining notes are on the crystal's structure and ground state.", "r²SCAN+rVV10 puts Cu's and Ag's filled d levels too high, so such a compound's gap is typically 1 to 2 eV too narrow, and can close.", "With spin–orbit coupling a gap in r²SCAN+rVV10 is usually too narrow, so it needn't be nearer the real one than the gap without."], "values": {"mean_charges_e": {"K": 0.86, "Ag": 0.57, "Ir": 0.68, "Br": -0.49}, "mean_basin_volumes_Å3": {"K": 21.9, "Ag": 19.4, "Ir": 16.7, "Br": 33.3}}, "structure": {"cell": {"a": 7.544, "c": 17.014}, "sites": [["K", "6c", 0, 0, 0.2466], ["Ag", "3a", 0, 0, 0], ["Ir", "3b", 0, 0, 0.5], ["Br", "18f", 0.0286, 0.4411, 0.2502]], "relaxed_in": "r²SCAN+rVV10", "starting_structure": "a calculated one from the Alexandria database"}, "ground_state": {"method": "r²SCAN+rVV10", "program": "our DFT code", "energy_above_hull_meV_per_atom": 29, "magnetic_order": "none"}, "run_times": {"this_property": ["Our DFT code, r²SCAN+rVV10 single point with Bader charges (10 atoms, 162 k-points): 56 s on 4 vCPUs (Intel Xeon)."]}}